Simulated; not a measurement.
{"formula": "Nd4Si2O7S3", "space_group": "I4_1/amd", "property": "orbital make-up of the electronic states", "method": {"name": "r²SCAN, with Löwdin's projections of the states", "program": "our DFT code", "known_error": "In our tests on 61 crystals, our DFT code and VASP agreed within 0.05 eV on a centre and 1 point on a share nine times in ten, but another choice of orbitals often changes a share by 10 to 60% of itself, and typically moves a centre by 0.1 eV, or by 0.3 for an early metal's d and 0.7 for a metal's p."}, "notes": ["Our DFT code projects the states on free atoms' orbitals, made orthogonal by Löwdin's method, and our own script averages over energy, so counts and shares are approximate.", "A shell's centre is the mean energy of the middle 80% of its filled states, over all its element's atoms, and its marks are the means around their 10% and 90% points. Its count includes its share of the bonds, so a formally empty shell has one too.", "What a shell has below the lowest energy that is counted, as in the 2s bands of N, O and F, is left out, so its count can be short.", "Energies are from the valence-band top, and states are counted down to −12 eV. A shell may have gaps between its marks, so its centre is a mean and needn't be a level. Weight in a distant band can pull a mark far out, and the centre too.", "The shares of the highest filled and the lowest empty state are means over any states that are degenerate with them. Those within 0.3 eV can differ, since a flatter band nearby can outweigh that state.", "The rest of the states lies in shells that aren't named, such as most elements' outer s, or in no orbital, as between the atoms. Most metals' empty p shells aren't projected on, so their neighbours' counts and shares take in part of that weight.", "The d shell of Nd is wide enough to take in part of the neighbours' states, so its weight in the filled states can be too high.", "The remaining notes are on the crystal's structure and ground state.", "Nd is calculated as trivalent, with its 4f electrons held in the core, so their moment and levels are left out. Its PAW file is pslibrary's, regenerated with an added f projector that was set by agreement with VASP.", "The gap in r²SCAN is usually too narrow, but the 4f levels that are left out, above all Pr's and Tb's, can really lie inside a wide gap, and make the real one narrower still."], "values": {"filled_shells": {"Nd 5d": {"electrons_per_atom": 1.4, "centre_eV": -3.57, "lower_mark_eV": -8.9, "upper_mark_eV": -1.1}, "Si 3p": {"electrons_per_atom": 0.9, "centre_eV": -5.92, "lower_mark_eV": -7.8, "upper_mark_eV": -4.2}, "O 2p": {"electrons_per_atom": 5.0, "centre_eV": -4.3, "lower_mark_eV": -6.8, "upper_mark_eV": -2.5}, "S 3p": {"electrons_per_atom": 4.8, "centre_eV": -1.49, "lower_mark_eV": -2.9, "upper_mark_eV": -0.5}}, "shares_within_0.3_eV_of_the_valence_band_top_percent": {"S 3p": 81, "O 2p": 11, "Nd 5d": 5, "the rest": 2}, "shares_within_0.3_eV_of_the_conduction_band_bottom_percent": {"Nd 5d": 80, "O 2p": 3, "S 3p": 2, "Si 3p": 1, "the rest": 14}, "shares_of_the_highest_filled_state_percent": {"S 3p": 80, "O 2p": 14, "Nd 5d": 3, "Si 3p": 1, "the rest": 2}, "shares_of_the_lowest_empty_state_percent": {"Nd 5d": 82, "O 2p": 5, "the rest": 13}}, "structure": {"origin_choice": 2, "cell": {"a": 11.975, "c": 14.17}, "sites": [["Nd", "16g", 0.1714, 0.4214, 0.875], ["Nd", "16h", 0, 0.0126, 0.3423], ["Si", "16h", 0, 0.1257, 0.0973], ["O", "8e", 0, 0.25, 0.1452], ["O", "16h", 0, 0.0232, 0.1741], ["O", "32i", 0.1186, 0.1094, 0.0433], ["S", "4a", 0, 0.75, 0.125], ["S", "4b", 0, 0.25, 0.375], ["S", "16f", 0.3512, 0, 0]], "relaxed_in": "r²SCAN", "starting_structure": "a calculated one from the Materials Project"}, "ground_state": {"method": "r²SCAN", "program": "our DFT code", "energy_above_hull_meV_per_atom": 0, "magnetic_order_without_4f_moments": "none"}, "run_times": {"this_property": ["Our DFT code, r²SCAN single point with density of states (64 atoms, 3×3×3 k-mesh, 7×7×7 k-mesh for the density of states): 4.0 min on 16 vCPUs (AMD EPYC)."]}}